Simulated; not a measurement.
{"formula": "C24H16Cl2CuN2O4", "space_group": "P-1", "property": "refractive index and optical absorption", "method": {"name": "r²SCAN+rVV10 by independent particles, moved to HSE06's gap, without excitons, local fields, phonons or spin–orbit coupling", "program": "dft", "known_error": "We have no test on magnets, and in our tests on 54 other crystals with direct gaps over 1.2 eV, it missed the refractive index measured below the gap by 3% on average."}, "notes": ["In a magnet one shift for all transitions is crude, and those within an ion's own shell, which colour many such crystals, are missing. Local fields would lower the index and the absorption most for light polarised perpendicular to its chains.", "The onsets share the error of HSE06's gap. In our tests on nine magnetic oxides of copper, HSE06's gap was always wider than the measured one, by 1.4 eV on average.", "The remaining notes are on the crystal's structure and ground state.", "r²SCAN binds monovalent Cu in oxides too weakly against divalent Cu and the metal, by about 0.1 eV for each Cu atom in our test against measurement. So it makes Cu₂O unstable against CuO and Cu, though the real one is stable.", "Without a U, the gap in r²SCAN+rVV10 of a compound with moments on an open d shell can be several times too narrow.", "r²SCAN+rVV10 can choose the wrong magnetic order, or give one to a crystal that really has none."], "caution": "The crystal's structure or ground state is in some doubt; see the notes after the results.", "structure": {"cell": {"a": 5.196, "b": 8.997, "c": 11.847, "alpha": 108.26, "beta": 87.58, "gamma": 100.14}, "sites": [["N", "2i", 0.2009, 0.8224, 0.9931], ["H", "2i", 0.0428, 0.3384, 0.1384], ["H", "2i", -0.0237, 0.0804, 0.4497], ["H", "2i", 0.1583, 0.432, 0.8563], ["H", "2i", 0.1569, 0.5881, 0.5517], ["H", "2i", 0.2474, 0.191, 0.636], ["H", "2i", 0.3127, 0.2471, 0.8667], ["H", "2i", 0.4246, 0.7073, 0.7368], ["H", "2i", 0.4732, 0.964, 0.1225], ["Cu", "1a", 0, 0, 0], ["C", "2i", 0.1208, 0.6749, 0.9196], ["C", "2i", 0.1024, 0.0982, 0.2338], ["C", "2i", 0.1679, 0.1512, 0.4508], ["C", "2i", 0.2353, 0.547, 0.9182], ["C", "2i", 0.2608, 0.1774, 0.3454], ["C", "2i", 0.3457, 0.6616, 0.5517], ["C", "2i", 0.3167, 0.2147, 0.5547], ["C", "2i", 0.4048, 0.8444, 0.0658], ["C", "2i", 0.441, 0.6923, 0.4485], ["C", "2i", 0.4407, 0.5673, 0.9971], ["C", "2i", 0.4736, 0.2782, 0.9293], ["C", "2i", 0.4959, 0.7281, 0.6549], ["O", "2i", 0.1007, -0.0017, 0.7682], ["O", "2i", 0.1964, 0.1339, 0.1409], ["Cl", "2i", 0.2524, 0.6107, 0.3187]], "relaxed_in": "r²SCAN+rVV10", "starting_structure": "a measured one from the Crystallography Open Database"}, "values": {"refractive_index_at_long_wavelengths": 1.78, "electronic_permittivity": 3.18, "refractive_index_at_589_nm": 1.83, "refractive_index_at_589_nm_by_polarisation": {"at 40° from a": 1.69, "at 10° from b": 1.79, "at 47° from c": 1.99}, "birefringence_at_long_wavelengths": 0.267, "birefringence_at_589_nm": 0.293, "abbe_number": 24, "onset_of_direct_absorption_at_1_per_μm_eV": 4.17, "onset_above_band_gap_eV": 1.14, "onset_of_direct_absorption_at_10_per_μm_eV": 4.86, "direct_absorption_at_589_nm_per_μm": 0, "efficiency_of_an_ideal_solar_cell_0.5_μm_thick_by_direct_absorption_percent": 0.2}, "ground_state": {"method": "r²SCAN+rVV10", "program": "dft", "energy_above_hull_meV_per_atom": 274, "magnetic_order": "ferromagnetic", "kind_of_order_is_decided_in_this_method": false}, "notes_on_the_results": {"notes": ["Every transition is moved up by 1.52 eV, which makes the least direct gap 3.25 eV, as in HSE06. The band gap in HSE06 is 3.03 eV, and without phonons nothing is absorbed between the two.", "The transition across r²SCAN+rVV10's least direct gap, at Γ, is forbidden or nearly so: its Kane energy 2|p|²/m is under 0.01 eV. The first transition at that point whose mean Kane energy is 1 eV or more lies 1.34 eV higher.", "Direct absorption that is under 1 per μm, but can still matter in a thick piece, begins at the least direct gap of 3.25 eV.", "Some polarisation reaches 1 per μm at 3.97 eV, and at 4.90 eV all of them do, a spread of 0.93 eV. The first polarisation lies at 33° from c and the last at 28° from c, 36° apart. In between, the strongest absorption falls back to 0.92 per μm, at 4.11 eV.", "Up to 10 eV, the mean ε₂, smoothed, has peaks of 2.8 at 5.2 eV, 6.0 at 5.9 eV, 3.7 at 6.7 eV and 1.6 at 8.8 eV.", "Sunlight (AM1.5G) offers 1.7 mA/cm² above the band gap of 3.03 eV, of which a film 500 nm thick on a mirror, with no reflection at its front, absorbs 0.1 by direct transitions. With only the radiative loss of a perfect absorber with that gap, a film's efficiency would be 0.2%.", "The remaining notes are on the crystal's structure and ground state.", "Its volume ends 6% smaller than in the measured structure from which it began. The calculation leaves out thermal and zero-point expansion.", "The magnetic order is undecided, since the lowest states are too close to rank with confidence."]}, "run_times": {"this_property": ["HSE06 single point with band energies (49 atoms, 24 k-points, bands at 5 k-points, spin-polarised): 69 s on 32 vCPUs (AMD EPYC).", "r²SCAN+rVV10 single point with independent-particle optics, 2 runs (49 atoms, 96 k-points, spin-polarised): 2.0 min (1 k-point for the optics, 65 empty bands) and 49 min (123 empty bands) on 16 vCPUs (AMD EPYC).", "Together these used 14 vCPU-hours."]}}